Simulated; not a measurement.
{"formula": "NaPb2MoF8", "space_group": "P2/m", "property": "refractive index and optical absorption", "method": {"name": "r²SCAN+U by independent particles, moved to HSE06's gap, without excitons, local fields, phonons or spin–orbit coupling", "program": "dft", "known_error": "We have no test on magnets, and in our tests on 54 other crystals with direct gaps over 1.2 eV, it missed the refractive index measured below the gap by 3% on average."}, "notes": ["In a magnet one shift for all transitions is crude, and those within an ion's own shell, which colour many such crystals, are missing. With Pb, spin–orbit coupling could lower the edge by anything from almost nothing to about 1.2 eV, and no value from this spectrum is corrected for that. If p, d or f levels of Pb form a band edge, spin–orbit coupling mixes them, which can brighten a weak or forbidden transition, though not one that parity forbids, and can shrink the spread between polarisations.", "Spin–orbit coupling, which is left out, may change the gap and this spectrum.", "The onsets share the error of HSE06's gap. In our one test on a magnet of a 4d or 5d metal HSE06's gap was about 2 eV wider than the measured one, and in 44 magnetic insulators of 3d metals it missed by 0.7 eV on average.", "The remaining notes are on the crystal's structure and ground state.", "The gap in r²SCAN+U may be too narrow, but a U on Mo or W can also open a gap in a crystal that is really a metal.", "r²SCAN+U can choose the wrong magnetic order, or give one to a crystal that really has none."], "values": {"refractive_index_at_long_wavelengths": 1.72, "electronic_permittivity": 2.96, "refractive_index_at_589_nm": 1.76, "refractive_index_at_589_nm_by_polarisation": {"at 28° from a": 1.74, "at 34° from c": 1.76, "along b": 1.77}, "birefringence_at_long_wavelengths": 0.036, "birefringence_at_589_nm": 0.035, "abbe_number": 29, "onset_of_direct_absorption_at_1_per_μm_eV": 4.0, "onset_above_band_gap_eV": 0.51, "onset_of_direct_absorption_at_10_per_μm_eV": 5.32, "direct_absorption_at_589_nm_per_μm": 0, "efficiency_of_an_ideal_solar_cell_0.5_μm_thick_by_direct_absorption_percent": 0.1}, "structure": {"cell": {"a": 4.346, "b": 7.735, "c": 5.638, "beta": 95.47}, "sites": [["Na", "1a", 0, 0, 0], ["Pb", "2l", 0.5, 0.2476, 0.5], ["Mo", "1b", 0, 0.5, 0], ["F", "2m", 0.4288, 0, 0.25], ["F", "2n", 0.4141, 0.5, 0.2115], ["F", "4o", 0.0597, 0.29, 0.7706]], "relaxed_in": "r²SCAN+U (U = 2.7 eV on Mo)", "starting_structure": "a calculated one from the Alexandria database"}, "ground_state": {"method": "r²SCAN+U", "program": "dft", "energy_above_hull_meV_per_atom": 44, "magnetic_order": "antiferromagnetic"}, "notes_on_the_results": {"notes": ["Every transition is moved up by 0.03 eV, which makes the least direct gap 3.49 eV, as in HSE06. That is also its band gap.", "The transition across r²SCAN+U's least direct gap is forbidden or nearly so: its Kane energy 2|p|²/m is under 0.01 eV. The first transition at that point whose mean Kane energy is 1 eV or more lies 1.67 eV higher.", "Direct absorption that is under 1 per μm, but can still matter in a thick piece, begins at the least direct gap of 3.49 eV.", "Some polarisation reaches 1 per μm at 3.89 eV, and at 4.32 eV all of them do, a spread of 0.43 eV. The first polarisation lies at 21° from a and the last along b, 90° apart.", "Up to 10 eV, the mean ε₂, smoothed by 0.1 eV, has a peak of 3.6 at 8.1 eV."]}, "run_times": {"this_property": ["HSE06 single point with band energies (24 atoms, 20 k-points, bands at 3 k-points, spin-polarised): 74 s on 16 vCPUs (Intel Xeon).", "PBEsol+U single point (24 atoms, 6 k-points, spin-polarised): 12 s on 4 vCPUs (Intel Xeon).", "HSE06 single point (24 atoms, 20 k-points, spin-polarised): 20 s on 16 vCPUs (AMD EPYC).", "r²SCAN+U single point with independent-particle optics (24 atoms, 105 k-points, 195 bands, k·p interpolation between the k-points, spin-polarised): 2.2 min on 16 vCPUs (Intel Xeon).", "r²SCAN+U single point with independent-particle optics (24 atoms, 105 k-points, 1 k-point for the optics, 50 empty bands, spin-polarised): 49 s on 16 vCPUs (Intel Xeon).", "Together these used 74 vCPU-minutes."]}}